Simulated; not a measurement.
{"formula": "ZnMoPoO6", "space_group": "P2_12_12", "property": "refractive index and optical absorption", "method": {"name": "r²SCAN+rVV10 by independent particles, moved to HSE06's gap, without excitons, local fields, phonons or spin–orbit coupling", "program": "dft", "known_error": "In our tests on 54 crystals with direct gaps over 1.2 eV, it missed the refractive index measured below the gap by 3% on average, while Abbe numbers were about a quarter too high, and absorption near the edge was often only half the measured."}, "notes": ["Local fields would lower the index and the absorption most for light polarised perpendicular to its layers. In our tests on four layered semiconductors, that index less the one within the layers was 0.2 to 0.6 too high, so a large birefringence may be half the real one, and a small one many times too small or of the wrong sign. If p, d or f levels of Po form a band edge, spin–orbit coupling mixes them, which can brighten a weak or forbidden transition, though not one that parity forbids, and can shrink the spread between polarisations.", "The onsets share the error of HSE06's gap. In our tests on 35 oxides of early transition metals to which it gave over 4 eV, HSE06's gap was always wider than the measured one, mostly an edge of absorption, by 1.0 eV on average.", "Coordinates of k are in the reciprocal axes of the conventional cell.", "The remaining notes are on the crystal's structure and ground state.", "Nearly all the compounds of Po from which the hull is built are copies of like elements' compounds, so a missing competing phase is likelier than usual.", "In a wide-gap oxide of Ti, V, Nb, Ta, Mo or W, the gap in r²SCAN+rVV10 is typically 0 to 15% below the measured edge of absorption, by our tests.", "With spin–orbit coupling a gap in r²SCAN+rVV10 is usually too narrow, so it needn't be nearer the real one than the gap without."], "caution": "Some of these results are doubtful; see the notes after them.", "values": {"refractive_index_at_long_wavelengths": 2.21, "electronic_permittivity": 4.89, "refractive_index_at_589_nm": 2.28, "refractive_index_at_589_nm_by_polarisation": {"along a": 2.3, "along b": 2.35, "along c": 2.19}, "birefringence_at_long_wavelengths": 0.137, "birefringence_at_589_nm": 0.158, "abbe_number": 24, "onset_of_direct_absorption_at_1_per_μm_eV": 4.21, "onset_above_band_gap_eV": 0.17, "onset_of_direct_absorption_at_10_per_μm_eV": 4.56, "direct_absorption_at_589_nm_per_μm": 0, "efficiency_of_an_ideal_solar_cell_0.5_μm_thick_by_direct_absorption_percent": 0.0}, "structure": {"cell": {"a": 5.074, "b": 5.326, "c": 8.655}, "sites": [["Zn", "2a", 0, 0, 0.0205], ["Mo", "2b", 0, 0.5, 0.6909], ["Po", "2b", 0, 0.5, 0.2635], ["O", "4c", 0.1491, 0.2874, 0.5678], ["O", "4c", 0.2344, 0.6825, 0.1109], ["O", "4c", 0.2378, 0.1696, 0.2081]], "relaxed_in": "r²SCAN+rVV10", "starting_structure": "a guess, made by putting other elements into another crystal's structure, with its cell estimated from like compounds, by learned potentials and a fit to DFT's volumes"}, "ground_state": {"method": "r²SCAN+rVV10", "program": "dft", "energy_above_hull_meV_per_atom": 32, "magnetic_order": "none"}, "notes_on_the_results": {"notes": ["Every transition is moved up by 1.11 eV, which makes the least direct gap 4.20 eV, as in HSE06. The band gap in HSE06 is 4.04 eV, and without phonons nothing is absorbed between the two.", "The transition across r²SCAN+rVV10's least direct gap, at a point near k = (0.42, 0, 0.45), is weak: its Kane energy 2|p|²/m is 0.38 eV, as a mean over polarisations (1.1 along a, 0.01 along b and 0.00 along c). The first transition at that point whose mean Kane energy is 1 eV or more lies 1.90 eV higher.", "Some polarisation reaches 1 per μm at 4.20 eV, and at 4.42 eV all of them do, a spread of 0.22 eV. By axis, it is first reached at 4.20 eV along a, 4.23 eV along b and 4.42 eV along c.", "Up to 11 eV, the mean ε₂, smoothed by 0.1 eV, has peaks of 5.4 at 6.0 eV, 7.1 at 7.3 eV and 6.7 at 8.2 eV.", "Spin–orbit coupling, which is left out, narrows the least direct gap by 0.15 eV, and may move the onsets by as much."]}, "run_times": {"this_property": ["HSE06 single point with band energies (18 atoms, 24 k-points, bands at 9 k-points): 21 s on 16 vCPUs (AMD EPYC).", "r²SCAN+rVV10 single point with independent-particle optics, 2 runs (18 atoms, 72 k-points): 85 s (1 k-point for the optics, 38 empty bands) and 12 min (62 empty bands, k·p interpolation between the k-points) on 4 vCPUs (Intel Xeon).", "Together these used 60 vCPU-minutes."]}}